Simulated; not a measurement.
{"formula": "HfMn6Al6", "space_group": "Imm2", "property": "magnetic moments under pressure", "method": {"name": "r²SCAN, from cells of slightly less and more volume with the shape and atoms relaxed, at 0 K", "program": "dft", "known_error": "In our tests of r²SCAN on three strongly magnetic metals, the net moment's fall with pressure was within 12% of the measured one in two of them, but three times too small in YFe₂, and in 29 crystals whose d ln m/d ln V was 1 or more, another meta-GGA found no magnetic order in half, and typically differed by a factor of two in the rest."}, "notes": ["r²SCAN can give V, Cr or Mn moments that are too large, or that the real metal lacks, and may then make it far too soft. In one test, on ten metals in which a third or more of the atoms were of those elements and had at least 1 μB, three bulk moduli were 24 to 43% below the measured ones, and the rest within 18%.", "The values leave out spin–orbit coupling.", "The remaining notes are on the crystal's structure and ground state.", "r²SCAN can give a metal moments that are too large, or that the real one lacks, and can choose the wrong order."], "values": {"log_moment_slope_with_log_volume": 1.19, "hydrostatic_bulk_modulus_GPa": 101}, "structure": {"cell": {"a": 8.613, "b": 8.839, "c": 5.048}, "sites": [["Hf", "2a", 0, 0, 0], ["Mn", "4c", 0.2363, 0, 0.4982], ["Mn", "8e", 0.2487, 0.254, 0.7652], ["Al", "4c", 0.3409, 0, 0.9826], ["Al", "4d", 0, 0.1824, 0.5144], ["Al", "4d", 0, 0.3479, 0.0287]], "relaxed_in": "r²SCAN", "starting_structure": "a calculated one from the Alexandria database"}, "ground_state": {"method": "r²SCAN", "program": "dft", "energy_above_hull_meV_per_atom": 66, "magnetic_order": "antiferromagnetic"}, "notes_on_the_results": {"notes": ["With 2% less and more volume (steps of 0.02 in ln V), and the shape and atoms relaxed, in the same magnetic order, the pressure changes by +2.11 and −1.92 GPa, which is a bulk modulus of 101 GPa. Each 1% of volume changes a by 0.29%, b by 0.33% and c by 0.38%.", "The integral of the spin density's size, which is 1.57 μB per atom, changes by −2.41% when squeezed and by +2.33% when stretched, so d ln m/d ln V is 1.19.", "The remaining notes are on the crystal's structure and ground state.", "The crystal's relaxation began in space group Immm with 13 atoms in the primitive cell, and didn't keep that symmetry."]}, "run_times": {"this_property": ["r²SCAN relaxation in a fixed cell, 6 runs (26 atoms, 224 k-points, spin-polarised): from 46 s (4 steps) to 4.0 min (5 steps) on 16 vCPUs, summing to 13 min."]}}